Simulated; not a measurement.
{"formula": "BaNi3As2", "space_group": "C2/m", "property": "optical response and colour of a metal", "method": {"name": "r²SCAN", "program": "dft", "known_error": "In our tests on 21 metals, its reflectance near 633 nm missed the measured one by 4 percentage points in the median, but by 19 to 28 in copper, TiN and AuAl₂, and in an earlier test by 38 in VN."}, "notes": ["The spectrum is that of independent particles, without local fields or spin–orbit coupling. The free electrons' damping isn't calculated, but taken as 0.1 eV. The transitions between bands are smeared by 0.1 eV, and their lifetimes, which would smooth peaks and dips, are left out.", "A reflectance is a flat surface's at normal incidence, and the colour is that of its mirror reflection in daylight. They and ε are means over polarisations. The film is free-standing and has that mean ε, and the sunlight is AM1.5G. The sphere is far smaller than the wavelength, and a value for a range is a mean over photon energy.", "The lowest plasmon is taken as the first energy at which ε₁ rises through zero with an ε₂ under 2, or under 5 if that zero is sharp. The strongest peak of energy loss can lie far higher. Over 8 eV ε₁ often grazes zero, so the plasmon can be many eV wide, and another zero could have counted. Its energy hasn't been tested against measurement."], "structure": {"cell": {"a": 15.201, "b": 3.904, "c": 7.89, "beta": 112.95}, "sites": [["Ba", "4i", 0.1425, 0, 0.0573], ["Ni", "4i", 0.0459, 0, 0.4042], ["Ni", "4i", 0.3111, 0, 0.5443], ["Ni", "4i", 0.4132, 0, 0.3677], ["As", "4i", 0.1889, 0, 0.6574], ["As", "4i", 0.4715, 0, 0.7561]], "relaxed_in": "r²SCAN", "starting_structure": "a calculated one from the Alexandria database"}, "values": {"unscreened_plasma_energy_of_free_electrons_eV": 2.83, "least_unscreened_plasma_energy_over_polarisations_eV": 1.73, "polarisation_of_plasmon_and_onset": "in the direction in which the crystal conducts best", "lowest_plasmon_eV": 12.95, "interband_onset_eV": null, "reflectance_percent": {"450 nm": 38, "550 nm": 45, "633 nm": 46, "650 nm": 46}, "permittivity_at_633_nm": {"ε1": -0.2, "ε2": 12}, "interband_ε2": {"0.5 eV": 64, "0.75 eV": 42, "1 eV": 23, "1.25 eV": 16, "1.5 eV": 14, "2 eV": 12, "3 eV": 7.1, "5 eV": 6.2}, "plasmonic_quality_−ε1/ε2_at_633_nm": 0.02, "colour_CIELAB": {"L*": 73, "a*": -1, "b*": 7, "C*": 7}, "sunlight_absorbed_by_an_opaque_piece_percent": 48, "daylight_through_a_10_nm_film_percent": 39, "width_of_hyperbolic_range_eV": 0.0, "absorption_of_a_small_sphere_in_water_um2_per_um3": {"400 to 700 nm": 24, "700 to 1350 nm": 8.7}, "mean_interband_ε2_from_800_to_2500_nm": 29}, "ground_state": {"method": "r²SCAN", "program": "dft", "energy_above_hull_meV_per_atom": 53, "magnetic_order": "none"}, "notes_on_the_results": {"notes": ["The free electrons' plasma energy is 2.83 eV (3.7 along b, 2.7 perpendicular to the bc plane and 1.7 along c). The plasmon is given for light polarised in the direction in which the crystal conducts best. That polarisation's ε₁ first rises through zero at 3.44 eV, but with an ε₂ of 4.6 that is too damped to count as a plasmon. With such a loss a zero counts only if its width is under a fifth of its energy, and this one's width is 1.18 eV. The lowest zero that is sharp, or has little loss, is the plasmon at 12.95 eV.", "Up to 8 eV, the mean ε₂ of the transitions between bands has a local peak of 7.2 at 4.4 eV. For light polarised in the direction in which the crystal conducts best, the ε₂ of the transitions between bands is already over 1 at 0.3 eV, the lowest energy that is looked at, so no onset is given. A clear window, in which it stays under 1 just above the plasmon, is looked for only where the plasmon lies under 5 eV.", "At 633 nm, by axis, ε is −2.9 + 14i along b, −1.5 + 12i at 20° from a and 3.8 + 11i at 43° from c. Depending on the polarisation, the reflectance runs from 38 to 53%, a contrast of 14 points by the unrounded values.", "Between 0.5 and 5 eV, a small sphere of it in water absorbs with its most prominent peak at 3.32 eV, where its cross-section for each volume is 40 μm² per μm³ and ε is −0.99 + 5.1i for the polarisation that absorbs most. By 5 eV that cross-section has risen further, to 51. The sphere's plasmon needs ε₁ near −3.5 and a small ε₂.", "From 1.30 eV to 3.44 eV, ε₁ is negative for one polarisation and positive for another, and that is the widest of several such stretches. But to count as hyperbolic it has to be larger in size than ε₂ in both, and no such range is 0.05 eV wide. Within that stretch it comes nearest at 2.45 eV, where ε is −3.4 + 9.4i along b and 2.7 + 7.3i perpendicular to the ab plane."]}, "run_times": {"this_property": ["r²SCAN single point with independent-particle optics (12 atoms, 324 k-points, 200 bands, k·p interpolation between the k-points): 1.9 min on 16 vCPUs (AMD EPYC)."]}}